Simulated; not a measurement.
{"formula": "Ba2Zn2I", "space_group": "R-3m", "property": "electric field gradients and quadrupole couplings", "method": {"name": "r²SCAN+rVV10", "program": "dft", "known_error": "In our tests on 74 crystals, 83 quadrupole couplings of various elements lay typically 10% from the measured ones, and within 25% four times in five, though small ones can be far off."}, "notes": ["The gradients are for atoms at rest. Vzz is the tensor's principal value of largest size. A coupling is the size of eQVzz/h, for the isotope's tabulated quadrupole moment Q (Stone, IAEA, INDC(NDS)-0833, 2021).", "Spin–orbit coupling is left out, which can move the gradients at and beside I. In our tests it moved some heavy elements' by next to nothing, and Bi's in Bi₂Se₃ by over half."], "caution": "Some of these results are doubtful; see the notes after them.", "values": {"sites": {"Ba": {"Vzz_1e21_V_per_m2": -4.36, "asymmetry": 0.0, "isotope": "137Ba", "quadrupole_coupling_size_MHz": 24.9, "highest_NQR_line_MHz": 12.4}, "Zn": {"Vzz_1e21_V_per_m2": 6.15, "asymmetry": 0.0, "isotope": "67Zn", "quadrupole_coupling_size_MHz": 18.1, "highest_NQR_line_MHz": 5.44}, "I": {"Vzz_1e21_V_per_m2": 2.82, "asymmetry": 0.0, "Vzz_axis": "along c", "isotope": "127I", "quadrupole_coupling_size_MHz": 46.9, "highest_NQR_line_MHz": 14.1}}}, "structure": {"cell": {"a": 4.613, "c": 27.998}, "sites": [["Ba", "6c", 0, 0, 0.4232], ["Zn", "6c", 0, 0, 0.167], ["I", "3a", 0, 0, 0]], "relaxed_in": "r²SCAN+rVV10", "starting_structure": "a calculated one from the Alexandria database"}, "ground_state": {"method": "r²SCAN+rVV10", "program": "dft", "energy_above_hull_meV_per_atom": 0, "magnetic_order": "none"}, "notes_on_the_results": {"notes": ["By Löwdin's projections, I's p orbital along the axis of Vzz holds 1.75 electrons, and the two across it 1.80 each on average. These counts move charge from anions to cations, so they compare only between sites with like neighbours, and to about 0.03 electron. In our tests an imbalance of under 0.2 electron followed the gradient poorly.", "At Ba and Zn, a coarser mesh of k-points may change the gradient by up to a quarter, or by 0.04 × 10²¹ V/m² where it is small."]}, "run_times": {"this_property": ["r²SCAN+rVV10 single point with electric field gradients, 2 runs (5 atoms): 11 s (1,323 k-points) and 17 s (2,700 k-points) on 16 vCPUs (Intel Xeon).", "r²SCAN+rVV10 single point (5 atoms, 578 k-points): 12 s on 4 vCPUs (AMD EPYC).", "Together these used 8.3 vCPU-minutes."]}}